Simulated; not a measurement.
{"formula": "Ag3NbSe2S2", "space_group": "Cmm2", "property": "Seebeck coefficient against doping and temperature", "of": {"carriers": "holes"}, "method": {"name": "Boltzmann equation at a constant relaxation time, on r²SCAN's bands with spin–orbit coupling and without rVV10", "program": "The DFT code and BoltzTraP2 26.3.1", "known_error": "In our only tests with gaps over 1 eV in r²SCAN, on three oxides and TiCoSb, whose gaps reach 2.2 eV, it fell short of all 14 measured coefficients, typically by a third."}, "notes": ["BoltzTraP2 interpolated the bands from 205 k-points that symmetry leaves distinct, and misses further points near the edges by about 1 meV.", "Each mass is that of one parabolic band with as many holes and the same conductivity or Seebeck coefficient.", "The values without an axis are for grains of all orientations side by side.", "While one sign of carrier conducts, the coefficient depends on how the relaxation time changes with energy, and not on its length. The second set of values has scattering in proportion to the density of states, which in doped crystals missed measurements by more, nearly always falling short, and sometimes had the wrong sign.", "Doping only moves the Fermi level in the static crystal's bands, which is crude at 10²¹ per cm³. Phonon drag and polarons are left out, and whether the crystal can be so doped or so heated isn't calculated.", "The remaining notes are on the crystal's structure and ground state.", "r²SCAN+rVV10 puts Cu's and Ag's filled d levels too high, so such a compound's gap is typically 0.6 to 1.1 eV too narrow, and can close."], "caution": "Some of these results are doubtful; see the notes after them.", "values": {"net_doping_per_cm3": [1e+18, 1e+19, 1e+20, 1e+21], "seebeck_coefficient_microvolt_per_K": {"300 K": [527, 336, 180, 69], "600 K": [667, 470, 281, 117], "900 K": [726, 528, 333, 149]}, "seebeck_coefficient_with_scattering_by_density_of_states_microvolt_per_K": {"300 K": [410, 220, 84, 38], "600 K": [550, 355, 179, 71], "900 K": [632, 435, 246, 98]}, "seebeck_coefficient_by_axis_microvolt_per_K": {"a": {"300 K": [522, 331, 174, 67], "600 K": [661, 464, 275, 114], "900 K": [721, 523, 328, 146]}, "b": {"300 K": [538, 347, 186, 70], "600 K": [672, 475, 284, 117], "900 K": [728, 530, 334, 149]}, "c": {"300 K": [520, 330, 179, 72], "600 K": [668, 471, 283, 120], "900 K": [729, 531, 336, 152]}}, "conductivity_over_relaxation_time_1e18_per_ohm_m_s": {"300 K": [0.032, 0.32, 3.1, 28], "600 K": [0.029, 0.29, 2.9, 27], "900 K": [0.027, 0.27, 2.7, 25]}, "conductivity_over_relaxation_time_by_axis_1e18_per_ohm_m_s": {"a": {"300 K": [0.034, 0.34, 3.2, 28], "600 K": [0.03, 0.3, 2.9, 26], "900 K": [0.027, 0.26, 2.6, 23]}, "b": {"300 K": [0.032, 0.32, 3.2, 31], "600 K": [0.032, 0.32, 3.2, 30], "900 K": [0.029, 0.29, 2.9, 27]}, "c": {"300 K": [0.03, 0.3, 2.8, 26], "600 K": [0.027, 0.27, 2.7, 25], "900 K": [0.025, 0.25, 2.5, 23]}}, "undoped_seebeck_coefficient_microvolt_per_K": {"900 K": 495}, "undoped_seebeck_coefficient_with_scattering_by_density_of_states_microvolt_per_K": {"900 K": 697}, "undoped_seebeck_coefficient_by_axis_microvolt_per_K": {"a": {"900 K": 453}, "b": {"900 K": 551}, "c": {"900 K": 477}}, "undoped_conductivity_over_relaxation_time_1e18_per_ohm_m_s": {"900 K": 0.00041}, "undoped_conductivity_over_relaxation_time_by_axis_1e18_per_ohm_m_s": {"a": {"900 K": 0.00041}, "b": {"900 K": 0.00043}, "c": {"900 K": 0.00038}}, "undoped_carriers_of_each_sign_per_cm3": {"900 K": 1.1e+16}, "fermi_level_below_the_valence_band_top_eV": {"300 K": [-0.08, -0.02, 0.06, 0.2], "600 K": [-0.24, -0.12, 0.01, 0.19], "900 K": [-0.43, -0.25, -0.07, 0.16]}, "conductivity_mass_in_electron_masses": {"300 K": [0.88, 0.89, 0.92, 0.99], "600 K": [0.96, 0.96, 0.97, 1.1], "900 K": [1.0, 1.0, 1.1, 1.1]}, "seebeck_mass_in_electron_masses": {"300 K": [1.3, 1.4, 1.7, 2.4], "600 K": [1.9, 1.9, 2.0, 2.2], "900 K": [2.0, 2.0, 2.0, 2.0]}, "highest_power_factor_over_relaxation_time_1e10_W_per_m_K2_s": {"300 K": 15, "600 K": 38, "900 K": 55}, "doping_at_that_power_factor_per_cm3": {"300 K": 6e+20, "600 K": 7e+20, "900 K": 8e+20}, "seebeck_coefficient_at_that_power_factor_microvolt_per_K": {"300 K": 93, "600 K": 142, "900 K": 164}, "with_a_coefficient_of_at_least_100_microvolt_per_K": {"highest_power_factor_over_relaxation_time_1e10_W_per_m_K2_s": {"300 K": 15}, "doping_at_that_power_factor_per_cm3": {"300 K": 5e+20}, "seebeck_coefficient_at_that_power_factor_microvolt_per_K": {"300 K": 102}}, "gap_of_these_bands_eV": 1.65}, "structure": {"cell": {"a": 8.347, "b": 8.773, "c": 6.051}, "sites": [["Ag", "2a", 0, 0, 0], ["Ag", "4c", 0.25, 0.25, 0.4981], ["Nb", "2a", 0, 0, 0.4995], ["Se", "4d", 0.2452, 0, 0.7348], ["S", "4e", 0, 0.2163, 0.2748]], "relaxed_in": "r²SCAN+rVV10", "starting_structure": "a calculated one from the Open Quantum Materials Database"}, "ground_state": {"method": "r²SCAN+rVV10", "program": "dft", "energy_above_hull_meV_per_atom": 60, "magnetic_order": "none"}, "notes_on_the_results": {"notes": ["The bands have a gap of 1.65 eV, against a gap of 1.66 eV without spin–orbit coupling.", "Within 0.3 eV of their top, the valence bands have maxima at the zone-boundary point k = (0, 1, 0.5) (one valley), at the zone-boundary point k = (0, 1, 0.5) (one valley, 0.05 eV lower) and at the zone-boundary point k = (0, 1, 0.5) (one valley, 0.10 eV lower). Here k is in the reciprocal axes of the conventional cell. Valleys with a barrier of under 15 meV between them count as one.", "The undoped values hang on the gap, and the coefficient above all on the assumption that electrons and holes have the same relaxation time. At 900 K they hold only for a perfect crystal, since a real one's defects can outnumber so few carriers. At 900 K the coefficient can be tens of μV/K off, since the sums count no state over 18 kT from the Fermi level. At 300 and 600 K the gap is too wide for the sums to give them.", "The highest power factor is sought among the dopings of 10¹⁷ to 10²¹ per cm³ that give the coefficient the carriers' own sign, and leave the Fermi level within 0.5 eV of the gap. At 300 K its coefficient is under 100 μV/K in size, so the carriers' own conduction of heat would leave a poor thermoelectric."]}, "run_times": {"this_property": ["r²SCAN single point, 2 runs (8 atoms): 8 s (48 k-points) and 15 s (180 k-points) on 4 vCPUs (AMD EPYC).", "r²SCAN single point with band energies, 3 runs (8 atoms, 48 k-points): from 15 s (bands at 7 k-points) to 20 s (bands at 70 k-points) on 4 vCPUs (AMD EPYC), summing to 52 s.", "r²SCAN+SOC single point with band energies, 3 runs (8 atoms, 48 k-points): from 18 s (bands at 39 k-points) to 48 s (bands at 169 k-points) on 16 vCPUs (AMD EPYC), summing to 94 s.", "BoltzTraP2, band interpolation and Boltzmann transport (8 atoms, 18 bands, 205 irreducible k-points): 5 s on 4 vCPUs (AMD EPYC).", "BoltzTraP2, band interpolation and search for valleys (8 atoms, 18 bands, 205 irreducible k-points): 3 s on 4 vCPUs (AMD EPYC).", "Together these used 31 vCPU-minutes."]}}